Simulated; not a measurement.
{"formula": "NaEuP3O9", "space_group": "P-1", "property": "Mössbauer parameters", "of": {"nucleus": "151Eu"}, "method": {"name": "r²SCAN", "program": "dft", "known_error": "In our tests its isomer shifts missed 26 measured ones by 1.3 mm/s on average, of a range of 14."}, "notes": ["The parameters are for atoms at rest. Velocities are for the γ ray of 21.54 keV. The coupling is eQVzz, for the ground level's tabulated quadrupole moment Q of +903 mb (Stone, IAEA, INDC(NDS)-0833, 2021).", "The isomer shift is against EuF₃, from the density at the nucleus by a straight line that is fitted to the measured shifts of 26 sites. It spreads the shifts of Eu(II) about half as widely again as they are measured. For Eu(III) it has held only in oxides and a fluoride. Beside Cl and Br, r²SCAN left that ion partly divalent, and its shift 4 mm/s too low. We haven't compared this nucleus's calculated couplings with measured ones.", "Spin–orbit coupling is left out, which can move the gradients at and beside Eu. In our tests it moved some heavy elements' by next to nothing, and Bi's in Bi₂Se₃ by over half.", "The gradients are those of the magnetic state, whose order, uneven filling of the orbitals or slight distortion can give a site a gradient or an asymmetry that the structure's symmetry forbids.", "The remaining notes are on the crystal's structure and ground state.", "r²SCAN can make the volume of a compound of divalent Eu 5% too small.", "r²SCAN puts europium's filled 4f states too high, so the real gap may be much wider than r²SCAN's.", "r²SCAN can choose the wrong magnetic order, or give one to a crystal that really has none."], "caution": "The crystal's structure or ground state is in some doubt; see the notes after the results.", "values": {"sites": {"Eu": {"isomer_shift_mm_per_s": -14.9, "quadrupole_coupling_mm_per_s": 15.81, "Vzz_1e21_V_per_m2": 12.6, "asymmetry": 0.3, "Vzz_axis": "at 77° to its shortest bond (to O)"}}}, "structure": {"cell": {"a": 6.823, "b": 7.146, "c": 7.731, "alpha": 83.93, "beta": 80.53, "gamma": 83.03}, "sites": [["Na", "2i", 0.0349, 0.1289, 0.1556], ["Eu", "2i", 0.4891, 0.7691, 0.8589], ["P", "2i", 0.1039, 0.6182, 0.2237], ["P", "2i", 0.2986, 0.8354, 0.4447], ["P", "2i", 0.3333, 0.2888, 0.7708], ["O", "2i", 0.1306, 0.3548, 0.6985], ["O", "2i", 0.1474, 0.7645, 0.0731], ["O", "2i", 0.1623, 0.4146, 0.1998], ["O", "2i", 0.1908, 0.6675, 0.392], ["O", "2i", 0.247, 0.8432, 0.6383], ["O", "2i", 0.2706, 0.009, 0.3234], ["O", "2i", 0.3178, 0.1147, 0.8978], ["O", "2i", 0.4155, 0.444, 0.8419], ["O", "2i", 0.4672, 0.2445, 0.5863]], "relaxed_in": "r²SCAN", "starting_structure": "a guess, made by putting other elements into another crystal's structure, and relaxing or resizing it with learned potentials"}, "ground_state": {"method": "r²SCAN", "program": "dft", "energy_above_hull_meV_per_atom": 15, "magnetic_order": "ferromagnetic", "kind_of_order_is_decided_in_this_method": false}, "notes_on_the_results": {"notes": ["No hyperfine field is given, since in our tests at Eu and Gd its contact part was 3 to 8 times the whole measured field.", "The remaining notes are on the crystal's structure and ground state.", "Going by its formulas, the lowest mixture of competing phases holds more trivalent Eu than the crystal does. r²SCAN binds that ion too weakly, and so puts the crystal too low against that mixture.", "The magnetic order is undecided, since the lowest states are too close to rank with confidence.", "The gap depends on the order: in r²SCAN and on the same k-points, another state, with opposed spins and no net moment, has a gap that is 0.08 eV wider."]}, "run_times": {"this_property": ["r²SCAN single point with electric field gradients (28 atoms, 120 k-points, spin-polarised): 1.8 min on 16 vCPUs (Intel Xeon)."]}}